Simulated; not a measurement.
{"formula": "Ca3GeN", "space_group": "Pm-3m", "property": "magnetic moments under pressure", "method": {"name": "r²SCAN, from cells of slightly less and more volume with the shape and atoms relaxed, at 0 K", "program": "dft", "known_error": "In our tests of r²SCAN on three strongly magnetic metals, the net moment's fall with pressure was within 12% of the measured one in two of them, but three times too small in YFe₂, and in 29 crystals whose d ln m/d ln V was 1 or more, another meta-GGA found no magnetic order in half, and typically differed by a factor of two in the rest."}, "caution": "The crystal's structure or ground state is in some doubt; see the notes after the results.", "structure": {"cell": {"a": 4.792}, "sites": [["Ca", "3c", 0, 0.5, 0.5], ["Ge", "1a", 0, 0, 0], ["N", "1b", 0.5, 0.5, 0.5]], "relaxed_in": "r²SCAN", "starting_structure": "a measured one from the Crystallography Open Database"}, "values": {"log_moment_slope_with_log_volume": 2.11, "hydrostatic_bulk_modulus_GPa": 60.5}, "ground_state": {"method": "r²SCAN", "program": "dft", "energy_above_hull_meV_per_atom": 0, "magnetic_order": "ferromagnetic", "kind_of_order_is_decided_in_this_method": false}, "notes_on_the_results": {"notes": ["With 2% less and more volume (steps of 0.02 in ln V), and the shape and atoms relaxed, in the same magnetic order, the pressure changes by +1.26 and −1.16 GPa, which is a bulk modulus of 60.5 GPa.", "The integral of the spin density's size, which is 0.12 μB per atom, changes by −5.02% when squeezed and by +3.43% when stretched, so d ln m/d ln V is 2.11. The net moment changes by −0.027 and +0.018 μB per formula unit.", "The remaining notes are on the crystal's structure and ground state.", "The magnetic order is undecided, since the lowest states are too close to rank with confidence. DFT often gives a metal weak moments that the real one lacks, so this one's may not be real."]}, "run_times": {"this_property": ["r²SCAN relaxation in a fixed cell, 3 runs (5 atoms, 864 k-points, spin-polarised, 1 step): 8 to 12 s each on 16 vCPUs, summing to 29 s."]}}